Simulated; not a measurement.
{"formula": "Zn8Ga", "space_group": "I4/mmm", "property": "Bader charges", "method": {"name": "r²SCAN, with Bader's analysis of the density", "program": "our DFT code", "known_error": "In our tests on over 100 crystals, our DFT code's and VASP's mean charges of an element differed by 0.01 e in the median, and by about 0.3 e at most, in perchlorates, where our DFT code's match a calculation with all the electrons."}, "notes": ["A Bader charge is not an oxidation state: in a salt it's usually smaller, and in an alloy it also counts how the atoms share the space.", "Our own script averages the atoms' charges, and gives any maximum of the density on a bond between two like atoms of a non-metal or metalloid to those atoms.", "Electrons between the atoms, as in an electride, count as an atom's unless the density has a maximum there."], "structure": {"cell": {"a": 8.253, "c": 3.877}, "sites": [["Zn", "8h", 0.3309, 0.3309, 0], ["Zn", "8i", 0.3355, 0, 0], ["Ga", "2a", 0, 0, 0]], "relaxed_in": "r²SCAN", "starting_structure": "a calculated one from the Alexandria database"}, "values": {"mean_charges_e": {"Zn": 0.02, "Ga": -0.13}, "mean_basin_volumes_Å3": {"Zn": 14.4, "Ga": 16.5}}, "ground_state": {"method": "r²SCAN", "program": "our DFT code", "energy_above_hull_meV_per_atom": 44, "magnetic_order": "none"}, "run_times": {"this_property": ["Our DFT code, r²SCAN single point with Bader charges (9 atoms, 648 k-points): 17 s on 4 vCPUs (AMD EPYC)."]}}